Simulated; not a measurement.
{"formula": "VMnFeSi", "space_group": "F-43m", "property": "plasma frequency and Fermi velocity", "method": {"name": "r²SCAN", "program": "The DFT code and BoltzTraP2 26.3.1", "known_error": "In our tests on 28 metals, its plasma frequencies missed the measured ones by 13% in the median and were mostly too high, most of all in the magnets Fe and FeSn, at 1.7 and 2.6 times the measured."}, "notes": ["BoltzTraP2 interpolated the bands from 364 irreducible k-points. The sums over the Fermi surface are at 300 K, without spin–orbit coupling. The plasma frequency is Drude's, unscreened. All electrons are taken to have one mean free path λ, which isn't calculated. Correlations that make electrons heavier are left out."], "caution": "Some of these results are doubtful; see the notes after them.", "structure": {"cell": {"a": 5.581}, "sites": [["V", "4a", 0, 0, 0], ["Mn", "4c", 0.25, 0.25, 0.25], ["Fe", "4d", 0.75, 0.75, 0.75], ["Si", "4b", 0.5, 0.5, 0.5]], "relaxed_in": "r²SCAN", "starting_structure": "a calculated one from the Open Quantum Materials Database"}, "values": {"plasma_frequency_eV": 0.86, "rms_fermi_velocity_1e5_m_per_s": 2.21, "resistivity_times_mean_free_path_1e-16_ohm_m2": 157}, "ground_state": {"method": "r²SCAN", "program": "dft", "energy_above_hull_meV_per_atom": 0, "magnetic_order": "none"}, "notes_on_the_results": {"notes": ["On their own k-mesh, these sums have 0.063 states per eV and atom at the Fermi level.", "In this method it has few carriers, whose number rests on a slight overlap of the bands, so these figures are only rough.", "The remaining notes are on the crystal's structure and ground state.", "The ground state's bands, in r²SCAN, touch or overlap only slightly, and that functional can close a real gap."]}, "run_times": {"this_property": ["r²SCAN single point with band energies, 5 runs (4 atoms, 1,024 k-points): from 6 s (bands at 72 k-points) to 12 s (bands at 320 k-points) on 4 vCPUs (AMD EPYC), summing to 48 s.", "BoltzTraP2, band interpolation and Boltzmann transport, 3 runs (4 atoms, 4 bands): from 4 s (72 irreducible k-points) to 5 s (364 irreducible k-points) on 4 vCPUs (AMD EPYC), summing to 13 s.", "Together these used 4.1 vCPU-minutes."]}}